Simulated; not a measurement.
{"formula": "Sr2MnIrO6", "space_group": "I4/m", "property": "plasma frequency and Fermi velocity", "method": {"name": "r²SCAN+U (U = 1.7 eV on Mn)", "program": "The DFT code and BoltzTraP2 26.3.1", "known_error": "In our tests on 28 metals, its plasma frequencies missed the measured ones by 13% in the median and were mostly too high, most of all in the magnets Fe and FeSn, at 1.7 and 2.6 times the measured."}, "notes": ["BoltzTraP2 interpolated the bands from 332 irreducible k-points. The sums over the Fermi surface are at 300 K, without spin–orbit coupling. The plasma frequency is Drude's, unscreened. All electrons are taken to have one mean free path λ, which isn't calculated. Correlations that make electrons heavier are left out.", "These figures depend on the U, and this method can leave a real Mott insulator metallic.", "These are the figures of the magnetic order that is given, and can change much with that order.", "The remaining notes are on the crystal's structure and ground state.", "The magnetic orders were compared without spin–orbit coupling, which is strong on Ir, and can change which is lowest.", "r²SCAN+U can choose the wrong magnetic order, or give one to a crystal that really has none."], "caution": "The crystal's structure or ground state is in some doubt; see the notes after the results.", "values": {"plasma_frequency_eV": 1.31, "rms_fermi_velocity_1e5_m_per_s": 1.31, "resistivity_times_mean_free_path_1e-16_ohm_m2": 42.9, "lowest_plasma_frequency_eV": 0.56, "highest_plasma_frequency_eV": 1.55, "resistivity_times_mean_free_path_along_best_axis_1e-16_ohm_m2": 31.7, "resistivity_times_mean_free_path_along_worst_axis_1e-16_ohm_m2": 146}, "structure": {"cell": {"a": 5.408, "c": 8.318}, "sites": [["Sr", "4d", 0, 0.5, 0.25], ["Mn", "2a", 0, 0, 0], ["Ir", "2b", 0, 0, 0.5], ["O", "4e", 0, 0, 0.2664], ["O", "8h", 0.1954, 0.2981, 0]], "relaxed_in": "r²SCAN+U (U = 1.7 eV on Mn)", "starting_structure": "a calculated one from the Alexandria database"}, "ground_state": {"method": "r²SCAN+U", "program": "dft", "energy_above_hull_meV_per_atom": 19, "magnetic_order": "antiferromagnetic", "kind_of_order_is_decided_in_this_method": false}, "notes_on_the_results": {"notes": ["The plasma frequency is 1.55 eV in the ab plane and 0.56 along c, with a root mean square of 1.31. On their own k-mesh, these sums have 0.46 states per eV and atom at the Fermi level.", "The resistivity times λ is 31.7 × 10⁻¹⁶ Ω m² in the ab plane and 146 along c, with a harmonic mean of 42.9.", "The remaining notes are on the crystal's structure and ground state.", "The Mn and Ir ions lie on a symmetry axis and, by a rough count from the net moment, may have their d level partly filled. Uniform strains that split it led to no clearly lower state, but no run started from a Jahn–Teller distortion that alternates from ion to ion. So r²SCAN+U could have missed a gap that needs such a distortion, or an order of the orbitals or charges.", "The crystal comes out as a metal with its U, which suits insulators: a U favours moments, and an order of charges or orbitals that would open a gap can be missed."]}, "run_times": {"this_property": ["r²SCAN+U single point with band energies, 5 runs (20 atoms, 392 k-points, spin-polarised): from 22 s (bands at 51 k-points) to 51 s (bands at 320 k-points) on 16 vCPUs (AMD EPYC), summing to 3.3 min.", "BoltzTraP2, band interpolation and Boltzmann transport, 3 runs (20 atoms, 10 bands): from 3 s (51 irreducible k-points) to 3 s (332 irreducible k-points) on 4 vCPUs (AMD EPYC), summing to 9 s.", "Together these used 53 vCPU-minutes."]}}